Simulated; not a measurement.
{"formula": "Ag2CdGaF8", "space_group": "P2/m", "property": "magnetic ground state among collinear orders", "method": {"name": "r²SCAN", "program": "dft", "known_error": "On insulators without a U in our tests, it told rightly whether a magnet has a net moment or is an antiferromagnet in 124 of 135, missed measured ordered moments by 0.4 μB on average, and gave an order to 9 of 22 that really have none. Its competing phases and elements may have used any of our builds. Put on one zero, their energies agreed within 0.13 meV per atom in nine of ten, but about one magnetic run in fifty ended in another state."}, "notes": ["The moments are spins alone, and a site's is that within a sphere whose radius is about 0.4 of its atom's shortest bond.", "A label such as F1 counts that element's sites, in the structure's order."], "caution": "Some of these results are doubtful; see the notes after them.", "structure": {"cell": {"a": 5.026, "b": 6.653, "c": 5.163, "beta": 94.14}, "sites": [["Ag", "2i", 0, 0.2639, 0], ["Cd", "1g", 0.5, 0, 0.5], ["Ga", "1h", 0.5, 0.5, 0.5], ["F", "2m", 0.1506, 0, 0.2238], ["F", "2n", 0.185, 0.5, 0.2705], ["F", "4o", 0.3619, 0.2877, 0.6969]], "relaxed_in": "r²SCAN", "starting_structure": "a calculated one from the Alexandria database"}, "values": {"magnetic_order": "ferromagnetic", "kind_of_order_is_decided_in_this_method": false, "net_moment_μB_per_formula_unit": 1.0, "magnetisation_T": 0.068, "site_moments_μB": {"Ag": 0.33, "F1": 0.11, "F2": 0.05}, "list_of_orders": [{"order": "parallel spins", "energy_meV_per_magnetic_atom": 0}, {"order": "spins opposed in none of the Ag–Ag pairs at 3.14 Å, none at 5.03 Å and all at 5.16 Å", "energy_meV_per_magnetic_atom": 0.1}, {"order": "spins opposed in none of the Ag–Ag pairs at 3.14 Å, all at 5.03 Å and none at 5.16 Å", "energy_meV_per_magnetic_atom": 0.2}, {"order": "spins opposed in none of the Ag–Ag pairs at 3.14 Å, all at 5.03 Å and all at 5.16 Å", "energy_meV_per_magnetic_atom": 0.3}, {"order": "spins opposed in all of the Ag–Ag pairs at 3.14 Å, all at 5.03 Å and none at 5.16 Å", "energy_meV_per_magnetic_atom": 0.3}]}, "ground_state": {"method": "r²SCAN", "program": "dft", "energy_above_hull_meV_per_atom": 41}, "notes_on_the_results": {"notes": ["By their coarse meshes of k-points, the list's energies can be several meV off.", "The lowest orders that were compared lie within 1 meV per magnetic atom of each other, so in this method the crystal would order only below about 10 K, if at all, unless other pairs of spins couple more strongly.", "The magnetic order is undecided, since the lowest states are too close to rank with confidence. One of them has opposed spins and no net moment, and the values are for another.", "This is the lowest state found from 18 collinear starts. The list's distances and energies, per Ag, are from rougher runs with fewer k-points, on the structure relaxed from parallel spins. With the full k-points, and relaxed only where that promised a gain, the best other state lies 0.1 meV per Ag higher. The gap depends on the order: in r²SCAN and on the same k-points, another state, with opposed spins and no net moment, has a gap that is 0.08 eV wider. In the rougher runs, an opposed order at +0.4 meV per Ag has a gap in r²SCAN that is 0.13 eV wider than parallel spins'. The list leaves out further states, from +0.4 up.", "Without a U, the gap in r²SCAN of a compound with moments on an open d shell can be several times too narrow."]}}